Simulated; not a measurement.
{"series": "Loss of Et from TiEtₙCp₄₋ₙ as a radical, in the gas", "what_changes": "the number of Et ligands, n", "about": "These values are gathered from the members' own records, and the series may have further members that aren't given here. A pair of members is compared in the methods that have both. The methods disagree on it if two put it in opposite orders, each by more than any stated margin, and it's otherwise too close to tell if one is within that margin. Signs are counted likewise. A percentage is null where the mean size is within the margin. Agreement between methods doesn't show that they're right.", "quantities": [{"quantity": "the reaction's enthalpy at 298 K, in kJ/mol", "methods_and_checks": ["Single points, in Gaussian bases, on PBE0-D3(BJ) structures, with shared vibrational and spin–orbit terms. CCSD(T) is in a triple-zeta basis, with MP2's correction to quadruple zeta. A member may never have been made. The check that follows covers only the members that are marked as within it. On 30 measured transition metals' bond enthalpies (nearly all to F, Cl or methyl, and none of them to Zr or Hf), ωB97M-V is off by a mean of 18 kJ/mol (4.8%), and passes the marks that were set beforehand."], "members": [{"member": "TiCp2Et2", "note": "It's within the check. ωB97M-V's reaction energy is 31 kJ/mol below CCSD(T)'s 194 (both electronic), so the main value is unsure.", "ωB97M-V": 148.5, "PBE0-D3(BJ)": 146.3, "r²SCAN-D4": 152.1, "ωB97M(2)": 176.6, "CCSD(T)": 179.4}, {"member": "TiCpEt3", "note": "It's within the check.", "ωB97M-V": 202.5, "PBE0-D3(BJ)": 196.9, "r²SCAN-D4": 198.7, "ωB97M(2)": 217.5, "CCSD(T)": 222.9}, {"member": "TiEt4", "note": "It's within the check.", "ωB97M-V": 244.9, "PBE0-D3(BJ)": 240.2, "r²SCAN-D4": 241.5, "ωB97M(2)": 255.9, "CCSD(T)": 261.6}], "agreement": {"margin": 4.0, "all methods": {"on_each_member's_sign": {"agree": 3, "disagree": 0}, "on_each_pair's_order": {"agree": 3, "disagree": 0}}, "PBE0-D3(BJ) against ωB97M-V": {"on_each_member's_sign": {"agree": 3, "disagree": 0}, "on_each_pair's_order": {"agree": 3, "disagree": 0}, "mean_difference": -4.17, "mean_absolute_difference_as_percent_of_the_mean_size": 2.1, "mean_absolute_difference_in_changes_between_members_as_percent_of_their_mean_size": 3.5}, "r²SCAN-D4 against ωB97M-V": {"on_each_member's_sign": {"agree": 3, "disagree": 0}, "on_each_pair's_order": {"agree": 3, "disagree": 0}, "mean_difference": -1.2, "mean_absolute_difference_as_percent_of_the_mean_size": 1.8, "mean_absolute_difference_in_changes_between_members_as_percent_of_their_mean_size": 7.7}, "ωB97M(2) against ωB97M-V": {"on_each_member's_sign": {"agree": 3, "disagree": 0}, "on_each_pair's_order": {"agree": 3, "disagree": 0}, "mean_difference": 18.0, "mean_absolute_difference_as_percent_of_the_mean_size": 9.1, "mean_absolute_difference_in_changes_between_members_as_percent_of_their_mean_size": 17.7}, "CCSD(T) against ωB97M-V": {"on_each_member's_sign": {"agree": 3, "disagree": 0}, "on_each_pair's_order": {"agree": 3, "disagree": 0}, "mean_difference": 22.7, "mean_absolute_difference_as_percent_of_the_mean_size": 11.4, "mean_absolute_difference_in_changes_between_members_as_percent_of_their_mean_size": 14.7}}}, {"quantity": "the length of the bond that breaks, in Å", "methods_and_checks": ["Relaxed in PBE0-D3(BJ), in the DFT code. On 33 measured gas-phase bond lengths, PBE0-D3(BJ) is off by a mean of 0.009 Å (0.5%), and passes the marks that were set beforehand."], "members": [{"member": "TiCp2Et2", "PBE0-D3(BJ)": 2.168}, {"member": "TiCpEt3", "PBE0-D3(BJ)": 2.094}, {"member": "TiEt4", "PBE0-D3(BJ)": 2.074}]}]}